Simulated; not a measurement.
{"fragment": "SiClI2", "formula": "SiClI2", "face": "PtSi(011)", "about": "Part of a network of reactions for the thermal atomic layer deposition of PtSi on itself. The slab was cut from the crystal at rev-vdW-DF2's lattice (a = 5.657, b = 3.626, c = 5.967 Å), and is 8.2 Å thick, with its lowest 50% of atoms held and Si outermost. In rev-vdW-DF2 it had the lowest surface energy of 37 endings of 9 low-index faces that aren't polar, each in its smallest cell, at chemical potentials midway between those of the film's equilibria with its two neighbouring solids. In rev-vdW-DF2's tests of this slab with Cl, CO and an adatom, a finer k-mesh than the energies' moved an energy of adsorption by up to 0.02 eV (1.4%), and more held layers by 0.11 eV (9.7%), where the percentages are of those energies' mean size.", "method": "Plane-wave PAW DFT. rev-vdW-DF2 made the structures and vibrations, from starts that learned potentials proposed, and r²SCAN+rVV10, optB88-vdW and RPBE are single points on those structures. optB88-vdW is close kin to rev-vdW-DF2, so their agreement shows little, and RPBE has no dispersion, so it binds large fragments too weakly. A star marks what is adsorbed. Each fragment is alone in its cell on a clean face, where a film that grows is crowded and rough. Energies are electronic, with no zero-point energy unless they say so. The slab is Pt48Si48, with its lowest 48 atoms held, in a cell of 1.58 nm² by 25 Å, with a dipole correction. Its k-mesh is 2×2 shifted for structures and 2×2 shifted for energies, which are extrapolated from a Gaussian smearing of 0.2 eV. Each energy had a search for lower electronic states. rev-vdW-DF2's also tested for a magnet, and the other methods have spin only where it found one. Free molecules and solids were relaxed in rev-vdW-DF2 too, in cells and meshes of their own, and each method has one cutoff for them and the slab. Atoms count as bonded within 1.22 times the sum of their covalent radii plus 0.1 Å, and hollows of different stacking aren't told apart. Wavenumbers are with the slab held still, so by the reduced mass the stretch of a bond to one of its atoms is too low, by up to about half where that atom is much the lighter.", "search": "The learned potential PET-MAD relaxed 112 starts, which were made by docking it at random sites. It then tried 64 changes to the lowest. Another learned potential relaxed 144 more starts. DFT relaxed 6 of the proposed structures.", "known_errors": ["Against 9 binding energies of H, O and small molecules on Ru, Rh and Ir, derived from measurements, the mean absolute error was 0.33 eV (29% of the mean size) in rev-vdW-DF2, 0.49 (43%) in r²SCAN+rVV10, 0.33 (29%) in optB88-vdW and 0.29 (25%) in RPBE. In rev-vdW-DF2, all of them were too strong. RPBE's error is mostly that of NH₃ and two alkanes, which it binds too weakly or not at all. In rev-vdW-DF2, 7 differences between them of over 0.2 eV (0.61 on average) were 25% off, and 100% had the right sign. So rev-vdW-DF2 missed our pass mark (0.2 eV and 25%, with differences under 50% off and 85% right in sign). Trends between faces are barely tested. No measured case had a halogen, a precursor or a large ligand, or was on Mo or a compound.", "A random 75 early fragments were searched again, about three times as hard and from another seed. In rev-vdW-DF2 that found a state over 0.1 eV lower (3% of a mean formation energy) in 6 of them, by at most 0.8 eV. The larger ones among them had had about 50 to 65 starts on PET-MAD, where later ones have 112."], "first_starts_that_became_something_else_on_PET-MAD": {"SiClI* + I*": 22, "SiI* + Cl* + I*": 7, "SiCl* + 2 I*": 5, "Cl* + 2 I* + Si*": 4, "others": 2}, "formation_energy_eV": {"reaction": "HCl(g) + SiH4(g) + 2 HI(g) → SiClI2* + 3.5 H2(g)", "rev-vdW-DF2": -3.79, "r²SCAN+rVV10": -3.98, "optB88-vdW": -3.82, "RPBE": -2.37, "range": "1.61 eV, 46% of their mean size (0.19 eV without RPBE)", "signs": "agree"}, "in_rev-vdW-DF2": {"bonded": "Cl to 1 Si; Si to 1 Pt; I to 1 Si (×2)", "bonds_to_the_slab_Å": {"Cl1–Si(s)": [2.16], "Si2–Pt(s)": [2.4], "I3–Si(s)": [2.53], "I4–Si(s)": [2.58]}, "own_bonds_Å": {"Cl1–Si2": 2.71, "Si2–I4": 2.92}, "bader_charge_e": -0.67, "bader_charges_e": {"Cl1": -0.7, "Si2": 0.79, "I3": -0.4, "I4": -0.35}, "work_function_eV": {"clean": 5.07, "with_it": 4.75}, "d_band_centre_of_the_bonded_atoms_when_clean_eV": -3.52, "largest_move_of_a_slab_atom_Å": 0.26, "poses_and_their_eV_above_it_on_the_structures_mesh": [["Cl to 1 Si; Si to 1 Pt; I to 1 Si (×2)", 0.0], ["Si to 1 Si", 0.31], ["Si to 1 Si; I to 1 Si", 0.33]], "structure_Å": "Cl1 0.00 0.00 2.06; Si2 -0.10 -2.68 1.65; I3 1.38 -5.45 2.31; I4 -2.91 -2.61 2.46; Si(s) -0.30 0.00 -0.07; Pt(s) -0.46 -2.39 -0.71; Si(s) 2.01 -5.64 -0.12; Si(s) -2.82 -2.63 -0.11"}, "notes_on_the_results": {"doubts": ["It is 0.31 eV higher in rev-vdW-DF2 in the lowest pose found with no bond past the usual limit."]}, "run_times": ["a search for a fragment's poses with the learned potential PET-MAD (100 atoms): 651 s on 16 vCPUs (Intel Xeon).", "relaxations with a learned potential, and not DFT (100 atoms): 18 s on one shared H100.", "rev-vdW-DF2 relaxation of a slab, 7 runs (96 to 100 atoms): 43 to 299 s each on 16 vCPUs (AMD EPYC).", "rev-vdW-DF2 single point on a slab, with a search for lower electronic states, 3 runs (96 to 100 atoms): 25 to 364 s each on 16 vCPUs (AMD EPYC).", "r²SCAN+rVV10 single point on a slab, with a search for lower electronic states, 2 runs (96 to 100 atoms): 137 to 184 s each on 16 vCPUs (AMD EPYC).", "optB88-vdW single point on a slab, with a search for lower electronic states, 2 runs (96 to 100 atoms): 40 to 42 s each on 16 vCPUs (AMD EPYC).", "RPBE single point on a slab, with a search for lower electronic states, 2 runs (96 to 100 atoms): 25 to 45 s each on 16 vCPUs (AMD EPYC).", "rev-vdW-DF2 force constants of an adsorbate by finite differences in the DFT code (100 atoms): 1,069 s on 16 vCPUs (Intel Xeon)."]}